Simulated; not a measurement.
{"formula": "Y2WO6", "space_group": "P2/c", "property": "elastic stiffness", "method": {"name": "r²SCAN, from the stresses under strains of about 1% with the atoms relaxed, at 0 K", "program": "dft", "known_error": "In our tests of r²SCAN on semiconductors and insulators without moments, the bulk modulus was typically 6% from the measured one (167 crystals), and the shear modulus 4%, mostly too high (57)."}, "notes": ["The constants are the independent ones, in Voigt's notation, with x along a and y in the plane of a and b.", "The first three moduli are a polycrystal's, as Hill's means of Reuss's and Voigt's bounds, and they give the sound speeds and the Debye temperature. The hydrostatic bulk modulus is a single crystal's, in the limit of zero pressure. The minimum conductivity is Cahill's estimate of what vibrations alone would carry in the same solid fully disordered, at high temperature, and isn't the crystal's.", "An elastically stable crystal can still have unstable vibrations.", "The values leave out spin–orbit coupling.", "The remaining notes are on the crystal's structure and ground state.", "In a wide-gap oxide of Ti, V, Nb, Ta, Mo or W, the gap in r²SCAN is typically 0 to 15% below the measured edge of absorption, by our tests."], "values": {"bulk_modulus_GPa": 165, "shear_modulus_GPa": 79.4, "young_modulus_GPa": 205, "poisson_ratio": 0.29, "elastically_stable": true, "elastic_constants_GPa": {"C11": 256, "C12": 104, "C13": 113, "C22": 310, "C23": 115, "C33": 268, "C44": 85.3, "C55": 89.1, "C66": 61.8, "C15": -6.9, "C25": -11.0, "C35": -25.7, "C46": -3.4}, "density_g_per_cm3": 6.79, "hydrostatic_bulk_modulus_GPa": 163, "bulk_modulus_bounds_GPa": [163, 167], "shear_modulus_bounds_GPa": [78.2, 80.7], "universal_anisotropy_index": 0.18, "bulk_over_shear_modulus": 2.08, "young_moduli_along_x_y_z_GPa": [196, 246, 195], "linear_compressibilities_along_x_y_z_per_TPa": [2.3, 1.7, 2.13], "longitudinal_sound_speed_km_per_s": 6.31, "transverse_sound_speed_km_per_s": 3.42, "mean_sound_speed_km_per_s": 3.82, "debye_temperature_K": 490, "minimum_lattice_thermal_conductivity_W_per_m_K": 1.4}, "measured": ["Measured on Y2WO6 (P21/m): density 6630 kg/m³."], "structure": {"cell": {"a": 7.621, "b": 5.339, "c": 11.363, "beta": 104.46}, "sites": [["Y", "2e", 0, 0.182, 0.25], ["Y", "2f", 0.5, 0.2374, 0.25], ["Y", "4g", 0.2984, 0.3113, 0.9222], ["W", "4g", 0.221, 0.2469, 0.613], ["O", "4g", 0.0095, 0.1419, 0.8883], ["O", "4g", 0.1346, 0.348, 0.4525], ["O", "4g", 0.2103, 0.4872, 0.2281], ["O", "4g", 0.2848, 0.037, 0.7711], ["O", "4g", 0.3516, 0.0208, 0.0702], ["O", "4g", 0.4369, 0.4627, 0.6036]], "relaxed_in": "r²SCAN", "starting_structure": "a calculated one from the Materials Project"}, "ground_state": {"method": "r²SCAN", "program": "dft", "energy_above_hull_meV_per_atom": 0, "magnetic_order": "none"}, "run_times": {"this_property": ["r²SCAN relaxation in a fixed cell for the elastic constants, 9 runs (36 atoms, 50 k-points): from 51 s (7 steps) to 3.5 min (8 steps) on 16 vCPUs (AMD EPYC), summing to 17 min."]}}